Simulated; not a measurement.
{"formula": "InSn3", "space_group": "Immm", "property": "Mössbauer parameters", "of": {"nucleus": "119Sn"}, "method": {"name": "r²SCAN", "program": "dft", "known_error": "In our tests its isomer shifts missed 27 measured ones by 0.12 mm/s on average, and its splittings were typically a quarter off, and too large for tin(II)."}, "notes": ["The parameters are for atoms at rest. Velocities are for the γ ray of 23.87 keV. The splitting has the sign of eQVzz, for the excited level's tabulated quadrupole moment Q of −132 mb (Stone, IAEA, INDC(NDS)-0833, 2021). A site's number counts its element's sites in the structure's order.", "The isomer shift is against CaSnO₃ or SnO₂, from the density at the nucleus by a straight line that is fitted to the measured shifts of 27 sites. How well it ranks similar crystals hasn't been tested.", "Spin–orbit coupling is left out, which can move the gradients at and beside In and Sn. In our tests it moved some heavy elements' by next to nothing, and Bi's in Bi₂Se₃ by over half.", "The remaining notes are on the crystal's structure and ground state.", "r²SCAN puts grey tin, the reference for Sn, about 0.1 eV per atom too far below white tin, the metal (against the real difference in Mehl et al., arXiv:2010.07168). So a metal's formation energy can be about 0.1 eV too high for each Sn atom, as our fit to measured intermetallics also finds, with a wide scatter. That changes its energy above the hull only where elemental Sn is a competing phase."], "values": {"sites": {"Sn1": {"isomer_shift_mm_per_s": 2.48, "quadrupole_splitting_mm_per_s": 0.58, "Vzz_1e21_V_per_m2": -6.82, "asymmetry": 0.43, "Vzz_axis": "along c (towards a neighbouring Sn)"}, "Sn2": {"isomer_shift_mm_per_s": 2.56, "quadrupole_splitting_mm_per_s": 0.8, "Vzz_1e21_V_per_m2": -9.63, "asymmetry": 0.07, "Vzz_axis": "along c (along its bonds to In and Sn)"}}, "mean_isomer_shift_mm_per_s": 2.53}, "structure": {"cell": {"a": 3.241, "b": 5.546, "c": 12.102}, "sites": [["In", "2a", 0, 0, 0], ["Sn", "2c", 0.5, 0.5, 0], ["Sn", "4i", 0, 0, 0.2503]], "relaxed_in": "r²SCAN", "starting_structure": "a calculated one from the Alexandria database"}, "ground_state": {"method": "r²SCAN", "program": "dft", "energy_above_hull_meV_per_atom": 89, "magnetic_order": "none"}, "notes_on_the_results": {"notes": ["By Löwdin's projections, Sn1's valence shell holds 1.50 s and 2.44 p electrons, of which the p orbital along the axis of Vzz holds 0.85 electrons, and the two across it 0.79 each on average; Sn2's valence shell holds 1.55 s and 2.40 p electrons, of which the p orbital along the axis of Vzz holds 0.87 electrons, and the two across it 0.77 each on average. These counts move charge from anions to cations, so they compare only between sites with like neighbours, and to about 0.03 electron. In our tests an imbalance of under 0.2 electron followed the gradient poorly. In a few test crystals an s electron was worth about +3.6 mm/s of shift, and a p electron −0.4.", "The remaining notes are on the crystal's structure and ground state.", "The crystal's relaxation began in space group Imm2 with 4 atoms in the primitive cell, and ended within 0.03 Å of the higher symmetry of space group Immm."]}, "run_times": {"this_property": ["r²SCAN single point with electric field gradients, 2 runs (4 atoms): 18 s (3,645 k-points) and 40 s (10,000 k-points) on 16 vCPUs (Intel Xeon).", "r²SCAN single point (4 atoms, 1,920 k-points): 79 s on 4 vCPUs (Intel Xeon).", "Together these used 21 vCPU-minutes."]}}